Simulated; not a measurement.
{"material": "amorphous SiO₂/largely crystalline HfO₂ with an oxide layer of 50% Ce and 50% Ge", "family": "dipole layers between amorphous silica and largely crystalline hafnia", "design": {"dopant": "Ge", "codopant": "Ce", "share": 50}, "added_cations_1e14_per_cm2": {"Ce": 3.63, "Ge": 3.63}, "method": "Learned potentials made this structure. NEP89 quenched the two films, and PET-MAD relaxed them, and then, with every mass set to 25 u, melted the middle of the stack at 5000 K, held it at 3200 K for 4.5 ps, cooled it to 1400 K in 9 ps and then to 100 K, and relaxed it. r²SCAN at 500 eV (PAW, Γ point, dipole correction) then relaxed it for up to 12 steps, towards 0.12 eV/Å. Atoms tagged 0 stayed where the potentials put them, and those tagged 2 moved as one body. The undoped stacks' and crystalline oxides' values were calculated beforehand in the DFT code, with the same PAW files. A threshold shift is the vacuum step of a blank, which is the same stack with a layer of HfO₂, less this stack's.", "check_against_measurements": "This method missed its check: for six elements, differences between mean shifts were 0.32 V off, where 0.25 was allowed and predicting no change gives 0.44. That supports a large change's direction, and not its size. The other quantities are unchecked. No measured shift was compared for Ce. No measured shift was compared for Ge.", "limits": "There is no silicon channel, gate metal or fixed charge, and the layer was put at the interface by hand. The potentials have no explicit long-range electrostatics. PET-MAD's energies favour large dipoles more than r²SCAN's do, so it probably exaggerates differences between layers. The slab's free faces can set its gap. The melt's height is fixed by an assumed volume for each oxide, which the added thickness mostly repeats.", "note": "This is one small glass. Its step scatters from glass to glass by 0.6 to 1.2 V, depending on the layer, so only the mean of many is a prediction. A state's shares are as the DFT code divides it among the atoms, and another division would give other shares.", "zero_of_the_shifts": "The blank only adds HfO₂ to HfO₂, which should shift nothing, yet its vacuum step lies 0.26 ± 0.05 V from that of the stack with no layer, for an unknown cause. So the zero of these shifts is unsure by about that much, and those from the blank were mostly more negative than the measured ones.", "threshold_shift_of_all_cells_V": {"mean": -0.392, "standard_error": 0.061, "cells": 122, "mean_from_the_stack_with_no_layer": -0.126}, "r2SCAN": {"vacuum_step_hafnia_less_silica_eV": -1.675, "slab_gap_eV": 1.961, "highest_filled_state_shares": {"Si": 0.01, "O": 0.93, "Hf": 0.03, "Ce": 0.03, "Ge": 0.0}, "lowest_empty_state_shares": {"Si": 0.0, "O": 0.04, "Hf": 0.0, "Ce": 0.96, "Ge": 0.0}, "threshold_shift_V": -0.347, "largest_force_left_eV_per_angstrom": 0.878, "dopants": {"Ce": {"effective_coordination_number": 4.57, "oxygen_bond_angstrom": 2.214, "share_of_its_oxygens_on_Si": 0.4, "share_of_its_oxygens_on_Hf": 0.45}, "Ge": {"effective_coordination_number": 4.37, "oxygen_bond_angstrom": 1.804, "share_of_its_oxygens_on_Si": 0.07, "share_of_its_oxygens_on_Hf": 0.67}}, "Si_O_Si_bridges": 43, "oxygens_on_one_Si": 10, "O_O_bonds": 0}, "structure_from_the_learned_potentials": {"cell_angstrom": [10.5, 10.5, 29.0], "elements": "Si O O Si O O Si O O O O O O O O O O O Si Si O Si O O O O Si Si O O Si O O Si Si O Si O Si Si O O O O Si Si O O O O O O O Si Si O O O Si Si Si O O Si O O O Si O O O Si O Hf Hf O Hf O O O Hf O O Hf O O O O O O Hf Hf Hf O O O O Hf O Hf Hf O O Hf Hf O O Hf O Hf Hf O Hf O Hf O Hf O O O O O Hf O O Hf O O O Hf O O O O O O O O O O O Hf O Hf Ce O O O O Ce O O O Ce O O O Ge Ge O Ge O O Ge O O O Ce", "tags": "110110010111001001101111011001000100010100000111100100100011011010001010111222122112212221121211222211121221122221121111221122121121211221221112111111111111111111111111", "positions_angstrom": [[5.141, 9.665, 10.897], [3.676, 6.532, 9.762], [6.627, 9.704, 5.266], [0.06, 0.798, 10.702], [7.99, 9.491, 13.674], [6.718, 4.893, 7.46], [4.509, 2.993, 8.174], [5.887, 2.922, 9.014], [7.6, 8.615, 7.558], [1.933, 0.502, 15.235], [5.888, 5.885, 11.433], [6.508, 9.682, 9.981], [5.556, 5.339, 5.123], [1.045, 4.351, 5.784], [3.985, 9.895, 9.77], [8.348, 3.036, 8.124], [1.243, 9.675, 5.397], [7.575, 4.602, 10.032], [10.283, 5.936, 10.784], [0.204, 8.68, 6.174], [3.444, 3.171, 13.735], [7.305, 9.143, 15.147], [1.865, 7.612, 15.555], [0.29, 7.206, 9.866], [4.457, 6.346, 7.243], [9.644, 0.343, 11.943], [4.428, 6.647, 11.232], [7.862, 9.688, 6.343], [9.864, 2.401, 6.087], [10.273, 4.488, 9.968], [4.021, 10.445, 8.283], [7.293, 3.114, 5.675], [2.915, 6.08, 5.15], [0.201, 2.975, 9.579], [3.371, 5.82, 8.306], [4.822, 3.277, 6.594], [7.117, 3.914, 8.704], [8.969, 9.051, 9.71], [1.555, 5.878, 6.04], [7.319, 6.043, 10.69], [3.652, 4.265, 8.723], [3.831, 10.454, 5.163], [1.917, 5.953, 7.621], [3.85, 1.557, 8.373], [6.113, 4.17, 6.122], [0.538, 1.318, 15.367], [7.083, 7.167, 9.562], [0.858, 5.667, 11.942], [5.083, 0.236, 12.094], [1.891, 1.73, 6.016], [5.171, 9.845, 7.301], [1.002, 2.22, 10.915], [8.015, 0.734, 6.832], [0.844, 2.901, 6.52], [9.464, 10.147, 13.396], [9.223, 9.119, 5.665], [2.683, 10.059, 7.448], [0.941, 3.118, 8.134], [0.015, 8.735, 9.365], [7.496, 8.674, 9.185], [2.395, 0.167, 5.961], [1.995, 5.208, 15.138], [0.023, 8.998, 13.775], [8.362, 2.306, 6.653], [0.8, 9.953, 10.145], [4.749, 7.971, 5.244], [0.517, 7.113, 5.782], [4.431, 6.442, 5.629], [8.781, 6.299, 11.367], [0.293, 8.938, 7.781], [9.732, 1.62, 9.548], [5.069, 9.499, 5.702], [6.232, 2.926, 17.911], [5.849, 1.06, 17.058], [8.892, 0.255, 17.902], [3.744, 9.116, 22.057], [4.862, 7.368, 22.346], [6.227, 0.365, 23.819], [0.426, 5.828, 18.113], [3.743, 5.622, 22.058], [4.86, 0.367, 22.344], [2.101, 9.202, 17.713], [0.896, 2.879, 15.272], [7.525, 9.11, 23.447], [3.744, 2.119, 22.056], [10.468, 7.278, 20.203], [8.995, 5.614, 22.058], [6.271, 2.111, 21.86], [8.67, 0.361, 23.869], [3.423, 3.535, 16.57], [9.113, 6.874, 18.539], [2.277, 9.115, 23.451], [1.41, 5.719, 19.831], [3.42, 3.869, 23.87], [5.041, 5.368, 15.195], [5.108, 4.137, 20.25], [8.669, 3.859, 23.868], [4.859, 3.87, 22.344], [8.674, 7.363, 23.875], [7.522, 2.11, 23.445], [2.56, 0.756, 17.492], [8.19, 5.016, 18.951], [1.947, 0.468, 19.494], [2.274, 2.117, 23.446], [1.422, 4.293, 16.892], [0.978, 3.868, 23.82], [8.996, 9.11, 22.057], [0.968, 9.163, 19.656], [7.442, 5.072, 16.183], [10.114, 7.362, 22.349], [10.11, 3.862, 22.345], [1.025, 9.106, 21.867], [7.525, 5.612, 23.447], [10.061, 0.203, 20.167], [6.439, 8.747, 19.649], [3.426, 7.37, 23.877], [0.544, 2.042, 19.723], [9.393, 6.912, 16.363], [1.491, 2.529, 17.993], [4.675, 9.332, 18.793], [6.273, 9.109, 21.863], [6.232, 7.363, 23.82], [4.376, 3.622, 18.469], [2.676, 4.766, 18.656], [6.228, 3.866, 23.818], [2.274, 5.618, 23.45], [2.49, 7.542, 19.499], [1.021, 2.111, 21.862], [7.85, 7.38, 20.154], [8.146, 3.394, 17.614], [6.272, 5.613, 21.862], [0.18, 0.636, 16.859], [1.022, 5.611, 21.864], [0.278, 3.964, 20.249], [6.593, 7.637, 15.251], [3.42, 0.369, 23.869], [8.994, 2.11, 22.054], [6.201, 10.286, 15.365], [0.983, 7.362, 23.825], [0.979, 0.367, 23.819], [4.192, 1.615, 18.409], [6.419, 5.715, 19.755], [9.938, 8.865, 18.291], [10.11, 0.362, 22.345], [1.322, 4.235, 13.39], [5.446, 5.345, 17.959], [5.161, 7.254, 20.232], [3.517, 6.171, 12.485], [6.96, 7.319, 17.975], [4.27, 0.537, 14.113], [4.302, 7.354, 16.822], [9.249, 2.158, 18.772], [4.847, 8.19, 11.478], [3.616, 7.094, 14.485], [7.03, 10.425, 18.633], [7.914, 1.545, 16.7], [9.751, 5.017, 14.018], [4.399, 3.695, 15.105], [6.084, 6.403, 16.571], [4.104, 0.241, 16.368], [9.087, 5.392, 15.535], [9.78, 4.143, 16.645], [3.776, 9.069, 13.961], [3.546, 8.175, 18.176], [8.484, 9.433, 16.252], [5.473, 2.31, 15.313], [9.82, 0.928, 14.384], [0.312, 8.723, 15.886]]}, "structure_after_r2SCAN": {"cell_angstrom": [10.5, 10.5, 29.0], "elements": "Si O O Si O O Si O O O O O O O O O O O Si Si O Si O O O O Si Si O O Si O O Si Si O Si O Si Si O O O O Si Si O O O O O O O Si Si O O O Si Si Si O O Si O O O Si O O O Si O Hf Hf O Hf O O O Hf O O Hf O O O O O O Hf Hf Hf O O O O Hf O Hf Hf O O Hf Hf O O Hf O Hf Hf O Hf O Hf O Hf O O O O O Hf O O Hf O O O Hf O O O O O O O O O O O Hf O Hf Ce O O O O Ce O O O Ce O O O Ge Ge O Ge O O Ge O O O Ce", "tags": "110110010111001001101111011001000100010100000111100100100011011010001010111222122112212221121211222211121221122221121111221122121121211221221112111111111111111111111111", "positions_angstrom": [[5.156, 9.747, 10.89], [3.748, 6.541, 9.774], [6.627, 9.704, 5.266], [0.276, 0.829, 10.641], [8.463, 10.047, 13.855], [6.718, 4.893, 7.46], [4.509, 2.993, 8.174], [5.885, 2.923, 9.011], [7.6, 8.615, 7.558], [2.656, 0.714, 14.618], [6.022, 6.085, 11.501], [6.524, 9.627, 9.999], [5.556, 5.339, 5.123], [1.045, 4.351, 5.784], [3.993, 9.866, 9.756], [8.348, 3.036, 8.124], [1.243, 9.675, 5.397], [7.526, 4.599, 10.059], [10.387, 5.869, 10.757], [0.204, 8.68, 6.174], [4.303, 3.513, 13.845], [8.067, 9.497, 15.366], [2.907, 8.295, 15.162], [0.304, 7.194, 9.859], [4.457, 6.346, 7.243], [10.017, 0.515, 12.002], [4.514, 6.73, 11.218], [7.862, 9.688, 6.343], [9.864, 2.401, 6.087], [10.232, 4.456, 9.925], [4.021, 10.445, 8.283], [7.293, 3.114, 5.675], [2.915, 6.08, 5.15], [0.258, 2.967, 9.575], [3.371, 5.82, 8.306], [4.822, 3.277, 6.594], [7.117, 3.914, 8.704], [9.011, 9.111, 9.716], [1.555, 5.878, 6.04], [7.449, 6.056, 10.714], [3.652, 4.265, 8.723], [3.831, 10.454, 5.163], [1.917, 5.953, 7.621], [3.85, 1.557, 8.373], [6.113, 4.17, 6.122], [1.435, 1.65, 15.179], [7.267, 7.148, 9.556], [1.127, 5.508, 11.737], [5.118, 0.447, 11.951], [1.891, 1.73, 6.016], [5.171, 9.845, 7.301], [1.258, 2.196, 10.708], [8.015, 0.734, 6.832], [0.844, 2.901, 6.52], [9.987, 10.537, 13.527], [9.223, 9.119, 5.665], [2.683, 10.059, 7.448], [0.941, 3.118, 8.134], [0.042, 8.731, 9.364], [7.553, 8.684, 9.183], [2.395, 0.167, 5.961], [2.805, 5.702, 15.304], [0.436, 9.277, 13.898], [8.362, 2.306, 6.653], [0.899, 9.92, 10.105], [4.749, 7.971, 5.244], [0.517, 7.113, 5.782], [4.431, 6.442, 5.629], [8.911, 6.219, 11.429], [0.293, 8.938, 7.781], [9.782, 1.622, 9.604], [5.069, 9.499, 5.702], [7.118, 3.331, 18.014], [6.637, 1.459, 17.161], [9.8, 0.687, 17.855], [4.711, 9.571, 22.151], [5.829, 7.823, 22.44], [7.194, 0.82, 23.912], [1.346, 6.248, 18.196], [4.71, 6.076, 22.151], [5.826, 0.822, 22.437], [3.006, 9.641, 17.712], [1.829, 3.213, 15.316], [8.492, 9.565, 23.54], [4.711, 2.574, 22.149], [11.405, 7.725, 20.289], [9.962, 6.069, 22.151], [7.238, 2.566, 21.953], [9.636, 0.816, 23.962], [4.318, 3.929, 16.685], [10.035, 7.308, 18.642], [3.244, 9.57, 23.544], [2.335, 6.157, 19.911], [4.387, 4.324, 23.963], [5.909, 5.708, 15.254], [6.048, 4.576, 20.355], [9.636, 4.314, 23.961], [5.826, 4.324, 22.437], [9.641, 7.818, 23.968], [8.489, 2.565, 23.538], [3.37, 1.253, 17.686], [9.092, 5.447, 19.018], [2.847, 0.889, 19.615], [3.241, 2.572, 23.539], [2.308, 4.688, 16.973], [1.945, 4.322, 23.913], [9.963, 9.565, 22.151], [1.867, 9.583, 19.73], [8.308, 5.467, 16.296], [11.08, 7.817, 22.443], [11.076, 4.317, 22.438], [1.992, 9.56, 21.96], [8.491, 6.066, 23.54], [11.005, 0.636, 20.294], [7.375, 9.184, 19.693], [4.393, 7.824, 23.97], [1.398, 2.49, 19.85], [10.294, 7.345, 16.508], [2.311, 2.946, 18.121], [5.654, 9.776, 18.679], [7.24, 9.564, 21.956], [7.199, 7.818, 23.914], [5.288, 4.037, 18.596], [3.564, 5.135, 18.779], [7.195, 4.32, 23.912], [3.241, 6.072, 23.543], [3.422, 7.985, 19.514], [1.988, 2.566, 21.955], [8.783, 7.84, 20.231], [9.019, 3.795, 17.67], [7.239, 6.067, 21.955], [1.212, 0.991, 16.736], [1.989, 6.066, 21.958], [1.159, 4.418, 20.345], [7.531, 7.927, 15.364], [4.387, 0.823, 23.962], [9.961, 2.565, 22.148], [6.914, 10.472, 15.888], [1.95, 7.817, 23.918], [1.945, 0.822, 23.913], [5.044, 2.03, 18.581], [7.339, 6.164, 19.844], [10.867, 9.312, 18.346], [11.077, 0.816, 22.438], [2.09, 4.82, 13.48], [6.324, 5.763, 18.07], [6.09, 7.727, 20.319], [3.706, 6.226, 12.544], [7.836, 7.732, 18.077], [4.908, 0.944, 14.112], [5.146, 7.696, 16.842], [10.171, 2.551, 18.785], [4.779, 8.304, 11.578], [4.641, 7.475, 14.412], [8.015, 10.859, 18.724], [8.774, 1.966, 16.731], [10.604, 5.632, 14.13], [5.29, 4.011, 15.194], [6.93, 6.782, 16.676], [4.742, 0.995, 16.317], [9.936, 5.849, 15.67], [10.67, 4.555, 16.691], [5.311, 9.348, 14.145], [4.456, 8.622, 18.166], [9.409, 9.822, 16.278], [6.401, 2.659, 15.356], [10.548, 1.354, 14.361], [1.199, 9.105, 15.867]]}, "run_times": ["melt and quench of 2 cells with the learned potential PET-MAD, 64 runs (168 atoms): 2,917 to 5,629 s each on 4 vCPUs (AMD EPYC, Intel Xeon).", "r²SCAN relaxation, 128 runs (168 atoms): 474 to 12,619 s each on 16 vCPUs (AMD EPYC, Intel Xeon).", "HSE06 single point, 4 runs (168 atoms): 518 to 1,249 s each on 16 vCPUs (AMD EPYC, Intel Xeon)."]}